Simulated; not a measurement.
{"formula": "Ca(OH)2", "space_group": "P-3m1", "property": "the elastic constants, and the bulk, shear and Young's moduli, in a hybrid", "method": {"name": "small strains in a hybrid, starting from the crystal as relaxed in B3LYP", "program": "dft", "run_in": "B3LYP", "as_run": ["The DFT code strained the relaxed crystal in B3LYP. Its stresses are corrected for a coarse k-mesh by runs of r²SCAN."], "by_quantity": ["bulk modulus: B3LYP, Hill's mean"], "in_general": "The crystal is strained slightly along each independent direction, in the hybrid that relaxed it and its own magnetic order. Each cell's atoms are relaxed on a coarse k-mesh, and r²SCAN's change of stress on a fine one corrects for that, except in a magnetic or correlated insulator, or where a strain nearly closes r²SCAN's gap. The moduli are Hill's means at 0 K. The DFT code relaxes the crystal and each strained cell's atoms, and gives the stresses. Our own scripts combine them and fit the constants."}, "notes": ["The DFT code strained the relaxed crystal in B3LYP. Its stresses are corrected for a coarse k-mesh by runs of r²SCAN."], "caution": "Some of these results are doubtful; see the notes after them.", "values": {"bulk_modulus_in_GPa": 25, "shear_modulus_in_GPa": 17, "Young's_modulus_in_GPa": 41}, "structure": {"cell": {"a": 3.624, "c": 5.108}, "sites": [["Ca", "1a", 0, 0, 0], ["O", "2d", "1/3", "2/3", 0.2242], ["H", "2d", "1/3", "2/3", 0.4119]], "relaxed_in": "B3LYP", "starting_structure": "a measured one from the Crystallography Open Database"}, "notes_on_the_results": {"notes": ["Elastic constants in GPa (atoms relaxed under strains of about 1%, x along a and y in the plane of a and b): C₁₁ = 99.2, C₁₂ = 29.4, C₁₃ = 3.5, C₃₃ = 20.6, C₄₄ = 6.7, C₁₄ = 0.6.", "A polycrystal, by Hill's mean: bulk modulus 24.6 GPa, shear modulus 16.7 GPa, Young's modulus 40.9 GPa, Poisson's ratio 0.22. The crystal is so anisotropic that the mean is only a rough guide, since Reuss's and Voigt's bounds put the bulk modulus between 16.9 and 32.4 GPa and the shear modulus between 11.6 and 21.8 GPa.", "Held at the hybrid's lattice and not its own, and with its atoms relaxed, r²SCAN gives a bulk modulus of 20.7 GPa and a shear modulus of 16.5 GPa."]}, "run_times": {"this_calculation": ["r²SCAN relaxation in a fixed cell for the elastic constants, 5 runs (5 atoms, 384 k-points): from 7 s (3 steps) to 20 s (6 steps) on 4 vCPUs (Intel Xeon), summing to 80 s.", "B3LYP relaxation in a fixed cell for the elastic constants, 4 runs (5 atoms, 75 k-points): from 4 s (1 step) to 26 s (3 steps) on 16 vCPUs, summing to 70 s.", "r²SCAN single point for the elastic constants, 8 runs (5 atoms): from 1 s (75 k-points) to 2 s (384 k-points) on 4 vCPUs (AMD EPYC), summing to 12 s.", "Together these used 25 vCPU-minutes."]}}